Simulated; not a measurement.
{"formula": "Fr2KPuBr6", "space_group": "Fm-3m", "property": "magnetic ground state among collinear orders", "method": {"name": "r²SCAN+U (U = 1 eV on Pu)", "program": "dft", "known_error": "Our tests don't give its error for the magnetic order of a compound of Np or Pu, and it can choose the wrong order, or give one to a crystal that really has none."}, "notes": ["The moments are spins alone, and a site's is that within a sphere whose radius is about 0.4 of its atom's shortest bond.", "The values with spin–orbit coupling rest on a further run, with no atom moved and the spins started along c. All the others leave it out. A small change in an actinide's spin doesn't show that the coupling matters little.", "Nearly all the compounds of Fr from which the hull is built are copies of like elements' compounds, so a missing competing phase is likelier than usual.", "The moments on plutonium are the spins alone, without the orbital moment, which opposes the spin and is usually as large or larger. The real moments on plutonium, and their order, may be quite different, or they may vanish. With five 5f electrons plutonium's real moment is about 1 μB at most, and with six it is zero, so a larger spin here doesn't mean a larger real moment.", "With spin–orbit coupling a gap in r²SCAN+U is usually too narrow, so it needn't be nearer the real one than the gap without."], "caution": "Some of these results are doubtful; see the notes after them.", "values": {"magnetic_order": "ferromagnetic", "kind_of_order_is_decided_in_this_method": false, "net_moment_μB_per_formula_unit": 5.0, "magnetisation_T": 0.14, "site_moments_μB": {"Pu": 4.79}, "with_spin_orbit": {"sizes_of_spin_moments_μB": {"Pu": 4.62}, "net_spin_moment_μB_per_formula_unit": 4.85}, "without_it_on_the_same_k_points": {"sizes_of_spin_moments_μB": {"Pu": 4.79}, "net_spin_moment_μB_per_formula_unit": 5.0}, "list_of_orders": [{"order": "parallel spins", "energy_meV_per_magnetic_atom": 0}, {"order": "spins opposed in half of the Pu–Pu pairs at 8.45 Å and half at 8.46 Å", "energy_meV_per_magnetic_atom": 0.0}, {"order": "spins opposed in all of the Pu–Pu pairs at 8.45 Å and half at 8.46 Å", "energy_meV_per_magnetic_atom": 0.1}, {"order": "spins opposed in none of the Pu–Pu pairs at 8.45 Å and all at 8.46 Å", "energy_meV_per_magnetic_atom": 0.1}]}, "structure": {"cell": {"a": 11.962}, "sites": [["Fr", "8c", 0.25, 0.25, 0.25], ["K", "4a", 0, 0, 0], ["Pu", "4b", 0.5, 0.5, 0.5], ["Br", "24e", 0.2607, 0, 0]], "relaxed_in": "r²SCAN+U (U = 1 eV on Pu)", "starting_structure": "a guess, made by putting other elements into another crystal's structure, with its cell estimated from like compounds, by learned potentials and a fit to DFT's volumes"}, "ground_state": {"method": "r²SCAN+U", "program": "dft", "energy_above_hull_meV_per_atom": 0}, "notes_on_the_results": {"notes": ["By their coarse meshes of k-points, the list's energies can be several meV off.", "The magnetic order is undecided, since the lowest states are too close to rank with confidence. One of them has opposed spins and no net moment, and the values are for another. The spins lie 8.4 Å or more apart and hardly couple, so they would be paramagnetic at all but the lowest temperatures.", "This is the lowest state found from four collinear starts. The list's distances and energies, per Pu, are from rougher runs with fewer k-points, on the structure relaxed from parallel spins. With the full k-points, and relaxed only where that promised a gain, the best other state lies within 0.1 meV per Pu of it.", "An order of the f orbitals strains the crystal by up to 0.2%, which is averaged out in the structure that is given.", "The electrons with a U may settle in several states, and this is the lowest that a search found in this cell. The orbitals with a U have less symmetry than the starting structure, and the atoms were free to follow. A run that starts from free atoms' orbitals, with high parallel spins, ends instead in a metal. Before DFT's relaxation, which may have begun from a structure that a learned potential had relaxed, that lies 87 meV per atom above the lowest state that a search of the orbitals finds."]}}